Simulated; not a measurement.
{"formula": "NbMn4Zn", "space_group": "F-43m", "property": "electric field gradients and quadrupole couplings", "method": {"name": "r²SCAN", "program": "dft", "known_error": "In our tests on 74 crystals, none a known magnet or with a U, 83 quadrupole couplings lay typically 10% from the measured ones, but small ones can be far off, and in four salts with nearly degenerate d orbitals Fe's Mössbauer splittings were mostly 1.6 to 3 times too large."}, "notes": ["The gradients are for atoms at rest. Vzz is the tensor's principal value of largest size. A coupling is the size of eQVzz/h, for the isotope's tabulated quadrupole moment Q (Stone, IAEA, INDC(NDS)-0833, 2021).", "The gradients are those of the magnetic state, whose order, uneven filling of the orbitals or slight distortion can give a site a gradient or an asymmetry that the structure's symmetry forbids. Where it makes a site's atoms differ, the largest is given. An NQR line leaves out the hyperfine field of that order, which would split it.", "The remaining notes are on the crystal's structure and ground state.", "r²SCAN can give a metal moments that are too large, or that the real one lacks, and can choose the wrong order."], "caution": "Some of these results are doubtful; see the notes after them.", "values": {"sites": {"Nb": {"Vzz_1e21_V_per_m2": -3.26, "asymmetry": 0.0, "isotope": "93Nb", "quadrupole_coupling_size_MHz": 25.2, "highest_NQR_line_MHz": 4.2}, "Mn": {"Vzz_1e21_V_per_m2": -3.58, "asymmetry": 0.7, "Vzz_axis": "towards a neighbouring Mn", "isotope": "55Mn", "quadrupole_coupling_size_MHz": 28.6, "highest_NQR_line_MHz": 7.94}, "Zn": {"Vzz_1e21_V_per_m2": -0.61, "asymmetry": 0.0, "isotope": "67Zn", "quadrupole_coupling_size_MHz": 1.8, "highest_NQR_line_MHz": 0.541}}}, "structure": {"cell": {"a": 6.872}, "sites": [["Nb", "4a", 0, 0, 0], ["Mn", "16e", 0.6236, 0.6236, 0.6236], ["Zn", "4c", 0.25, 0.25, 0.25]], "relaxed_in": "r²SCAN", "starting_structure": "a calculated one from the Alexandria database"}, "ground_state": {"method": "r²SCAN", "program": "dft", "energy_above_hull_meV_per_atom": 132, "magnetic_order": "antiferromagnetic"}, "notes_on_the_results": {"notes": ["By Löwdin's projections, Mn's d orbitals hold 5.89 electrons, and dxy + dx²−y² − (dxz + dyz)/2 − dz² is −0.12, with z along the axis of Vzz. These counts move charge from anions to cations, so they compare only between sites with like neighbours, and to about 0.03 electron. A positive imbalance makes Vzz more positive, but uneven p orbitals, which aren't counted, often outweigh it.", "At Nb and Zn, a coarser mesh of k-points may change the gradient by up to a quarter, or by 0.04 × 10²¹ V/m² where it is small.", "The remaining notes are on the crystal's structure and ground state.", "In its magnetic order, a distortion strains the crystal by up to 0.6% and shifts atoms by up to 0.03 Å, which is averaged out in the structure that is given."]}, "run_times": {"this_property": ["r²SCAN single point with electric field gradients, 2 runs (12 atoms, spin-polarised): 30 s (490 k-points) and 96 s (1,134 k-points) on 16 vCPUs.", "r²SCAN single point (12 atoms, 490 k-points, spin-polarised): 37 s on 16 vCPUs (AMD EPYC).", "Together these used 43 vCPU-minutes."]}}